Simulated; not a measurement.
{"material": "amorphous Sn₇₂Hf₂₈ oxide", "family": "amorphous oxide semiconductors", "design": {"base": "Sn", "second": "Hf", "second_percent": 28, "third": null, "third_percent": 0, "fourth": null, "fourth_percent": 0}, "nominal_atomic_percent": {"Hf": 9.33, "O": 66.67, "Sn": 24.0}, "method": "One cell of this glass, which learned potentials quenched from the melt and DFT then relaxed. One cell's values scatter about the glass's. Springs kept the hot anions from pairing. So fast a quench leaves more disorder than a real glass has, and the composition may really crystallise or unmix. VASP then calculated the cells in r²SCAN+rVV10 at one k-point, without spin. A cell counts as relaxed if no force is over 0.15 eV/Å. A learned potential proposes how the ions follow a strain or a field, and directions in which it slides are pinned. That can leave one cell's modulus a fifth too high. The moduli are Voigt's averages, an upper bound. Neighbours are counted within 1.32 times the cation's usual distance to its three nearest anions, and their means are over the cations. The mean bond length averages each kind of bond's median. The formation energy is from the elements' crystals and molecules, whose runs had their own cutoff and k-meshes, with no correction. The electrons' responses are plain r²SCAN's. ε∞ is from our DFT code, by perturbation theory on a 3×3×3 mesh, with the cells as VASP had relaxed them. The ions' part of κ is VASP's, with Born charges from a finite field at one k-point. The spectrum is VASP's, of independent electrons on a 3×3×3 mesh, with the empty bands raised by HSE06's shift. Tauc's line is fitted where α is 30,000 to 200,000 per cm, and no gap is given where it ends well below the cells' lowest transitions. The index is at 633 nm, from our DFT code's ε∞, with that spectrum's dispersion.", "check_against_measurements": {"summary": "Against measurements on dense films and bulk glasses of oxides and oxynitrides, this method's mean error, and its root-mean-square error in a change, were: density 1% low and 5% (45 cases); Young's modulus 18% low and 21% (29 cases); index 1% high and 3% (34 cases); dielectric constant κ 3% low and 37% (76 cases); Tauc gap 13% low and 23% (31 cases, and 1 with no value). Over amorphous materials of all sorts, they were 1% high and 2% for 50 bond lengths, and 1% high and 13% for 53 coordination numbers. No formation energy or thermal conductivity was compared. Those cases had ε∞ from VASP's finite field at one k-point, so the index and κ with our DFT code's ε∞ haven't been compared with measurements.", "properties": {"density": {"bar": "met", "least_change_taken_as_resolved": "12%"}, "Young's modulus": {"bar": "missed, with an error in a change of 21% (23% among films), against a bar of 11% and 64% for predicting no change", "least_change_taken_as_resolved": "26%"}, "refractive index": {"bar": "missed, with an error in a change of 4.1% among films, against a bar of 3.5% and 19% for predicting no change", "least_change_taken_as_resolved": "7%"}, "dielectric constant κ": {"bar": "missed, with an error in a change of 37% (45% among films), against a bar of 15% and 90% for predicting no change", "least_change_taken_as_resolved": "57%"}, "mean bond length": {"bar": "missed, with an error in a change of 2.7% among films, against a bar of 2% and 22% for predicting no change", "least_change_taken_as_resolved": "4%"}, "mean coordination number": {"bar": "missed, with an error in a change of 13% (15% among films), against a bar of 10% and 69% for predicting no change", "least_change_taken_as_resolved": "17%"}}}, "atoms_in_the_cell": {"Hf": 10, "O": 68, "Sn": 24}, "density_g_per_cm3": 7.332, "youngs_modulus_gpa": 120.252, "mean_coordination": 6.206, "mean_bond_length_angstrom": 2.09, "formation_energy_ev_per_atom": -2.317, "static_dielectric_constant": 15.223, "refractive_index": 2.094, "tauc_gap_ev": 3.275, "bulk_modulus_gpa": 122.56, "shear_modulus_gpa": 44.989, "electronic_dielectric_constant": 4.229, "hse06_gap_between_levels_at_gamma_ev": 2.948, "failures": [], "structure_from_the_learned_potential": {"cubic_cell_side_angstrom": 10.912, "positions_angstrom": {"Hf": [[2.974, 8.278, 10.617], [2.767, 5.507, 8.628], [10.866, 3.559, 8.78], [7.783, 0.405, 4.036], [5.879, 8.994, 5.059], [1.607, 1.404, 3.731], [5.331, 5.874, 10.876], [8.315, 3.618, 3.197], [0.855, 8.296, 7.953], [0.586, 6.255, 2.623]], "O": [[7.638, 3.883, 1.246], [3.329, 6.252, 10.564], [1.051, 8.488, 9.995], [6.624, 7.135, 4.482], [9.742, 7.878, 8.606], [7.365, 4.638, 7.848], [4.81, 4.856, 1.633], [8.63, 10.582, 7.79], [1.087, 1.334, 5.742], [1.048, 3.788, 7.016], [3.03, 7.838, 8.479], [8.076, 9.139, 5.13], [3.691, 0.858, 7.199], [0.414, 5.306, 4.398], [4.85, 7.46, 6.238], [9.446, 6.975, 6.223], [1.538, 8.309, 1.461], [9.606, 0.334, 4.919], [9.77, 4.773, 7.379], [4.169, 5.46, 4.111], [4.981, 5.768, 8.699], [2.779, 1.917, 10.83], [9.98, 4.607, 2.223], [8.109, 2.286, 4.833], [1.634, 4.224, 9.74], [3.184, 2.564, 4.803], [9.647, 4.871, 9.927], [0.792, 10.354, 8.257], [7.418, 6.159, 10.388], [0.855, 6.218, 8.26], [2.755, 5.506, 6.545], [1.16, 1.857, 8.411], [2.163, 7.248, 3.551], [9.689, 10.085, 2.261], [7.624, 9.189, 10.805], [4.981, 2.122, 1.925], [6.373, 0.954, 8.935], [10.099, 7.674, 3.604], [0.911, 10.889, 0.77], [6.269, 2.634, 6.809], [5.81, 9.564, 7.15], [4.054, 9.229, 1.375], [3.067, 0.278, 2.745], [8.287, 1.58, 10.753], [1.652, 5.214, 1.435], [10.859, 1.85, 2.745], [5.134, 8.092, 10.145], [2.42, 2.889, 2.476], [0.015, 2.449, 10.812], [3.204, 10.358, 10.186], [1.225, 10.175, 3.942], [6.582, 9.773, 3.061], [1.44, 7.642, 6.086], [9.812, 10.528, 10.417], [6.239, 3.916, 3.644], [7.91, 5.878, 2.697], [5.7, 3.674, 10.298], [8.534, 4.722, 4.946], [5.833, 0.253, 0.517], [3.664, 3.595, 8.062], [7.247, 7.486, 7.838], [5.82, 7.198, 1.546], [10.118, 7.097, 1.016], [8.018, 1.595, 2.393], [10.55, 9.403, 6.358], [6.158, 0.231, 5.213], [4.043, 8.798, 4.323], [9.546, 2.201, 7.572]], "Sn": [[10.538, 0.535, 6.925], [3.89, 0.579, 0.948], [8.853, 5.505, 0.785], [7.902, 10.809, 9.69], [1.625, 3.435, 0.701], [8.676, 8.716, 7.055], [8.588, 6.684, 4.473], [6.133, 9.159, 1.165], [8.278, 3.42, 6.494], [5.866, 5.883, 3.087], [4.2, 3.513, 3.259], [8.611, 6.1, 8.626], [5.623, 0.685, 7.126], [9.957, 1.035, 1.136], [10.665, 9.006, 0.604], [3.204, 6.915, 5.24], [2.659, 9.152, 2.937], [5.614, 3.793, 8.325], [10.322, 9.504, 4.255], [1.528, 0.512, 9.826], [2.541, 2.424, 6.791], [0.535, 5.651, 6.3], [6.592, 2.286, 0.692], [5.204, 7.838, 8.149]]}}, "structure_relaxed_by_dft": {"cubic_cell_side_angstrom": 10.903, "positions_angstrom": {"Hf": [[2.968, 8.26, 10.624], [2.764, 5.501, 8.63], [10.847, 3.558, 8.777], [7.788, 0.401, 4.034], [5.875, 8.99, 5.037], [1.596, 1.409, 3.726], [5.336, 5.861, 10.864], [8.331, 3.609, 3.189], [0.864, 8.294, 7.938], [0.593, 6.261, 2.606]], "O": [[7.651, 3.871, 1.237], [3.333, 6.242, 10.56], [1.049, 8.467, 9.986], [6.632, 7.137, 4.476], [9.735, 7.874, 8.597], [7.352, 4.65, 7.827], [4.818, 4.839, 1.632], [8.62, 10.582, 7.775], [1.087, 1.341, 5.74], [1.051, 3.793, 7.022], [3.033, 7.843, 8.478], [8.08, 9.15, 5.114], [3.673, 0.855, 7.207], [0.407, 5.305, 4.386], [4.856, 7.449, 6.225], [9.415, 6.969, 6.218], [1.514, 8.3, 1.473], [9.61, 0.342, 4.933], [9.763, 4.768, 7.374], [4.173, 5.449, 4.114], [4.981, 5.772, 8.688], [2.768, 1.925, 10.832], [10.001, 4.612, 2.199], [8.121, 2.287, 4.826], [1.628, 4.226, 9.741], [3.187, 2.547, 4.796], [9.635, 4.866, 9.908], [0.782, 10.35, 8.259], [7.41, 6.153, 10.373], [0.863, 6.221, 8.25], [2.767, 5.497, 6.542], [1.158, 1.865, 8.409], [2.169, 7.24, 3.549], [9.666, 10.075, 2.269], [7.627, 9.167, 10.8], [4.973, 2.115, 1.919], [6.342, 0.916, 8.929], [10.09, 7.663, 3.594], [0.892, 10.883, 0.774], [6.269, 2.625, 6.816], [5.788, 9.559, 7.126], [4.041, 9.188, 1.383], [3.044, 0.279, 2.725], [8.269, 1.57, 10.731], [1.695, 5.222, 1.437], [10.826, 1.863, 2.747], [5.126, 8.092, 10.144], [2.409, 2.892, 2.487], [10.896, 2.455, 10.809], [3.191, 10.348, 10.194], [1.22, 10.172, 3.94], [6.563, 9.761, 3.058], [1.451, 7.633, 6.077], [9.798, 10.515, 10.397], [6.248, 3.896, 3.641], [7.914, 5.848, 2.698], [5.702, 3.668, 10.281], [8.525, 4.711, 4.938], [5.826, 0.237, 0.518], [3.663, 3.593, 8.065], [7.234, 7.496, 7.842], [5.821, 7.176, 1.549], [10.1, 7.092, 1.008], [7.995, 1.594, 2.384], [10.549, 9.385, 6.354], [6.165, 0.234, 5.21], [4.035, 8.806, 4.323], [9.538, 2.202, 7.571]], "Sn": [[10.531, 0.534, 6.915], [3.888, 0.583, 0.942], [8.847, 5.495, 0.774], [7.887, 10.787, 9.676], [1.607, 3.44, 0.712], [8.667, 8.715, 7.045], [8.587, 6.669, 4.463], [6.122, 9.138, 1.161], [8.276, 3.42, 6.49], [5.871, 5.867, 3.092], [4.207, 3.512, 3.249], [8.599, 6.104, 8.611], [5.607, 0.685, 7.114], [9.932, 1.034, 1.138], [10.643, 8.996, 0.59], [3.207, 6.906, 5.234], [2.654, 9.147, 2.939], [5.61, 3.806, 8.308], [10.311, 9.493, 4.256], [1.527, 0.521, 9.824], [2.54, 2.427, 6.786], [0.543, 5.644, 6.288], [6.588, 2.283, 0.695], [5.192, 7.843, 8.137]]}}, "run_times": ["r²SCAN response to a field in our DFT code, 4 runs (99 to 102 atoms): 30 to 35 s each on one H100."]}